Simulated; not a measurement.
{"subject": "Segregation of Mg to the coincidence interface of Cu(111) with Al-terminated α-Al2O3(0001)", "series": ["Guests at the coincidence interface of Cu(111) with Al-terminated α-Al2O3(0001), in which the guest changes", "Mg at the interfaces of Cu (fcc), in which the other material or the faces that meet changes"], "method": "Plane-wave PAW r²SCAN, at a cutoff of 540 eV, with no spin–orbit coupling, zero-point energy or entropy. The periodic cell has 175 sites and one guest for every 0.72 nm² of the interface, 9.1 Å from its images. Its size is fixed, and its second interface, whose atoms are held, is 15.0 Å away across the Cu. The learned potential PET-MAD proposed forms at the interface from 23 starts. r²SCAN relaxed 5 of those forms, mostly the likeliest to be lowest. The perfect crystal, in a cell of 108 sites, was searched likewise. The starts had the guest both on sites and in holes, and an atom that it replaces goes to the perfect crystal. A guest beside a vacancy wasn't tried, and a large one may lie lower there. Nor was it tried on the sites of the Al2O3 or inside that, where it may lie lower. Relaxations ran to 0.015 eV/Å, looser than the program's default, on 6 k-points with a Gaussian smearing of 0.25 eV. Each energy is a single point on 33 k-points, at a smearing of 0.15 eV, with a search for lower electronic states, extrapolated to no smearing. In those the program solves a few k-points and interpolates to the rest, which isn't its default, and the search's trials take a coarser mesh. The other cells' meshes are about as dense. The other methods are such single points on r²SCAN's lowest structures, scaled to their own volume of Cu: PBEsol (510 eV, lengths × 0.9964) and RPBE (510 eV, lengths × 1.0269). Neighbours are an element's atoms up to 1.25 times as far as its nearest. A segregation energy is a form's energy less that of the guest's lowest form in the perfect crystal, so a negative one means that the interface binds it. Whether the guest would dissolve or precipitate isn't tested.", "known_errors": "In our tests on 6 cases at interfaces, twice the area moved the lowest segregation energy by 0.04 eV on average (8% of the mean size, and at most 0.11 eV), and the change in the work of separation by 0.07 eV on average (8% of the mean size, and at most 0.18 eV). Harder searches on other potentials found a form over 0.05 eV lower, in the bulk or at the interface, in none of 20 random cases, and on the faces in 4 of 20. None of those tests had a compound wire or SiO2. ", "lab_check": "Too few measurements could be compared to pass or fail our segregation energies at interfaces. Against the only one, a loosely measured enthalpy at Al's interface with Al₂O₃, r²SCAN bound the guest too weakly, by 57% of the measured size.", "clean_interface": {"method": "r²SCAN", "surface_cells_of_wire_and_partner": [13, 4], "angle_between_their_shortest_lattice_vectors_deg": 13.9, "wire_strain_percent": 0, "partner_principal_strains_percent": [-4.2, -4.2], "wire_thickness_A": 15.0, "partner_thickness_A": 10.1, "wire_atoms_in_a_full_layer": 13, "wire_atoms_added_at_the_interface": 4, "wires_outer_layers": [{"atoms": 4, "spacing_from_the_partners_first_layer_A": 0.79}, {"atoms": 13, "spacing_from_the_partners_first_layer_A": 2.64}], "pairs_across_the_interface": {"Cu-Al": {"shortest_A": 2.63, "within_3.04_A": {"pairs_per_nm2": 30.6, "mean_A": 2.77}}, "Cu-O": {"shortest_A": 2.0, "within_2.38_A": {"pairs_per_nm2": 16.7, "mean_A": 2.08}}}, "work_of_separation_J_m2": 1.68, "parted_face": "The faces keep the interface's own arrangement or number of atoms, so they aren't both perfect.", "work_of_adhesion_against_a_perfect_face_J_m2": 1.05, "work_of_parting_one_layer_within_the_wire_J_m2": 2.94, "found_by": "learned potentials' searches over translations and the number of the wire's atoms, with the lowest forms relaxed in r²SCAN. The orientation and termination were chosen, and the interface was kept sharp.", "works_between_the_materials": "They're of this form in a slab with the oxide's far face bare, since a second interface raises them."}, "in_the_perfect_crystal": [{"form": "in place of Cu", "r²SCAN": {"site_without_the_guest": {"neighbours": "12 Cu at a mean 2.53 Å", "Voronoi_volume_A3": 11.4}, "guest_to_neighbours_A": {"Cu": [2.58, 2.58, 2.58, 2.58, 2.58, 2.58, 2.58, 2.58, 2.58, 2.58, 2.58, 2.58]}, "guest_Voronoi_volume_A3": 12.2, "largest_move_of_the_host_A": 0.06, "guest_Bader_charge_e": 1.59}}], "at_the_interface": [{"form": "in place of Cu, 0.3 Å from the plane, towards the Al2O3", "such_places_per_nm2": 4.17, "r²SCAN": {"site_without_the_guest": {"neighbours": "3 O at a mean 2.09 Å, 3 Cu at a mean 2.42 Å and 4 Al at a mean 2.76 Å", "Voronoi_volume_A3": 11.8}, "guest_to_neighbours_A": {"O": [1.95, 1.95, 1.97], "Cu": [2.37, 2.77, 2.79], "Al": [2.67, 2.76, 2.78, 2.82]}, "guest_Voronoi_volume_A3": 12.1, "largest_move_of_the_host_A": 0.19, "guest_Bader_charge_e": 1.67}}, {"form": "in place of Cu, 0.3 Å from the plane, towards the Al2O3 (the tightest site)", "such_places_per_nm2": 1.39, "r²SCAN": {"site_without_the_guest": {"neighbours": "3 O at a mean 2.07 Å, 3 Cu at a mean 2.39 Å and 4 Al at a mean 2.75 Å", "Voronoi_volume_A3": 11.4}, "guest_to_neighbours_A": {"O": [1.96, 1.96, 1.96], "Cu": [2.57, 2.57, 2.58], "Al": [2.67, 2.79, 2.79, 2.79]}, "guest_Voronoi_volume_A3": 11.9, "largest_move_of_the_host_A": 0.11, "guest_Bader_charge_e": 1.67, "segregation_energy_eV": -2.13}}, {"form": "in place of Cu, on the plane (the roomiest site)", "such_places_per_nm2": 1.39, "r²SCAN": {"site_without_the_guest": {"neighbours": "9 Cu at a mean 2.55 Å", "Voronoi_volume_A3": 14.7}, "guest_off_that_site_A": 1.44, "guest_to_neighbours_A": {"O": [2.23, 2.24, 2.24], "Al": [2.78, 2.91, 2.92, 2.92], "Cu": [2.85, 2.85, 2.85, 2.93, 2.94, 2.94, 2.94, 2.94, 2.95]}, "guest_Voronoi_volume_A3": 14.2, "largest_move_of_the_host_A": 0.17, "guest_Bader_charge_e": 1.67, "segregation_energy_eV": -1.11}}, {"form": "interstitial, 0.3 Å from the plane, towards the Al2O3", "such_places_per_nm2": 4.17, "r²SCAN": {"nearest_site_of_the_clean_cell_A": 2.07, "guest_to_neighbours_A": {"O": [2.01, 2.05, 2.06], "Cu": [2.46, 2.47, 2.66, 2.71, 2.85, 2.88, 2.91], "Al": [2.53, 2.78, 2.82, 2.85]}, "guest_Voronoi_volume_A3": 11.0, "largest_move_of_the_host_A": 0.26, "guest_Bader_charge_e": 1.66, "segregation_energy_eV": -1.08}}, {"form": "interstitial, 0.3 Å from the plane, towards the Al2O3", "such_places_per_nm2": 1.39, "r²SCAN": {"nearest_site_of_the_clean_cell_A": 1.78, "guest_to_neighbours_A": {"Cu": [2.33, 2.85, 2.86, 2.87], "Al": [2.54, 2.83, 2.83, 2.83]}, "guest_Voronoi_volume_A3": 12.1, "largest_move_of_the_host_A": 0.55, "guest_Bader_charge_e": 1.67, "segregation_energy_eV": -0.96}}], "cohesion": {"method": "The cell is parted between its two materials by 13 Å of vacuum, with a dipole correction, and relaxed. The change in the work of separation is the guest's energy on the faces less that in its lowest form at the interface (Rice and Wang's measure), so a positive one strengthens it and a negative one embrittles it. This is ideal brittle parting, with no plasticity, and it matters only as far as the guest gathers there. r²SCAN relaxed 3 of the potential's forms on the faces. The two materials stay joined at the cell's second interface.", "lab_check": "This sort missed its lab check, of the sign of a guest's effect on adhesion. With the guest in the lowest form that counted on either face, r²SCAN (in some cases r²SCAN+rVV10) had the right sign in 12 of 13 cases where it lowers a measured adhesion, and in 6 of 11 where it raises one (3 of 11 before we found values on oxides' faces unsound, and stopped counting them). With the guest kept on the wire's face those were 9 of 13 and 9 of 11. Most of the measurements are loose, and a bare face can be far more reactive than a real one.", "doubts": ["Some of these results are doubtful; see the notes after them."], "with_the_guest_on_the_face_of_the_wire": {"form": "in place of Cu, 0.2 Å beyond the outermost plane of the face of Cu, which is only of adatoms", "r²SCAN": {"site_without_the_guest": {"neighbours": "6 Cu at a mean 2.44 Å"}, "guest_off_that_site_A": 0.35, "guest_to_neighbours_A": {"Cu": [2.56, 2.64, 2.65, 2.69, 2.7, 2.72]}, "largest_move_of_the_host_A": 0.18, "guest_Bader_charge_e": 1.37, "change_in_work_function_eV": -0.36, "segregation_energy_eV": -0.88}, "at_this_coverage": {"r²SCAN": {"J_m2": 0.3, "percent_of_the_clean_work": 18.2}}}, "with_the_guest_on_the_face_of_the_other_material": "No value is given. In this cell a guest there can trade electrons with the wire, through the second interface, which it couldn't once they were parted. ", "notes_on_the_results": {"doubts": ["Relaxed again without the guest, the host of the form on the Cu ends in another form, 0.59 eV below the clean parted cell in r²SCAN. The guest's energies there count from that host. If it takes that form only once the guest has gone, they're too high by as much.", "So its faces are metastable, and the value of a guest that disturbs them is unsure by up to about 0.6 eV."]}}, "structure": {"about": "The lowest form at the interface, relaxed in r²SCAN, in Å, from the guest outwards. The interface is normal to z.", "cell": [[8.849, 2.19, 0.0], [-6.321, 6.569, 0.0], [0.0, 0.0, 25.072]], "atoms": "Mg 0.00 0.00 0.00; O 1.39 0.38 1.32; O -0.43 -1.37 1.32; O -1.02 1.08 1.30; Cu -0.61 0.33 -2.27; Al -0.02 0.03 2.67; Al 0.61 -2.61 0.64; Cu 0.72 -1.86 -1.93; Al 1.92 1.90 0.64; Cu 1.96 0.36 -1.95; Al -2.62 0.79 0.66; Cu 0.73 2.50 -1.89; Cu -1.81 -1.89 -1.94; O 2.14 -2.19 1.35; O 0.80 3.00 1.38; O -3.03 -0.74 1.38; Al 2.51 -0.68 2.28; Al -1.91 -1.80 2.30; Al -0.68 2.57 2.30; Cu -3.09 0.30 -1.88; Cu -1.85 2.46 -1.98; O 1.13 -1.04 3.54; O -1.52 -0.44 3.55; O 0.32 1.56 3.54; O 3.96 -0.23 1.31; O -2.29 -3.29 1.36; Cu 3.25 -1.85 -2.05; Cu 0.71 1.08 -4.12; Cu -0.58 -1.18 -4.13; O -3.64 1.97 1.38; Cu 1.04 4.30 -0.15; Cu 3.15 -3.25 -0.14; Cu -4.44 -0.89 -0.15; Cu -0.50 -4.01 -2.16; O 2.90 0.66 3.54; O -0.94 -2.82 3.55; Cu 1.95 -1.11 -4.05; O -2.04 2.24 3.55; Cu -1.88 1.08 -4.14; Cu 4.52 0.24 -2.16; Al 0.61 -2.52 4.48; Al 1.87 1.85 4.47; Cu -0.57 3.22 -4.03; Al -2.55 0.76 4.48; Al 3.13 -3.24 2.65; Cu -3.07 -1.12 -4.08; Al 5.01 -1.42 0.63; O 3.49 -1.71 3.55; Al -4.44 -1.06 2.65; O -3.29 -2.14 3.55; Cu 3.22 1.06 -4.09; O -0.27 3.94 3.56; Cu 0.71 -3.31 -4.13; Cu -4.38 2.52 -2.03; O -4.10 0.47 3.57; Al 2.51 -0.70 4.91; Cu 1.96 3.24 -4.08; O 4.54 -2.93 1.36; Al -1.92 -1.80 4.92; O -5.41 0.01 1.40; Cu -1.87 -3.32 -4.09; Al -0.66 2.59 4.92; Al -5.09 1.50 2.34; O 1.46 0.49 5.76; Cu -5.64 0.30 -1.93; O -0.36 -1.49 5.77; O -1.16 1.08 5.76; Cu -4.39 1.05 -4.03; Cu -3.11 3.25 -4.09; Cu 0.67 -0.39 -6.14; Cu 4.48 -1.16 -4.12; Cu 5.74 -1.89 -1.94; Cu -0.59 1.80 -6.16; Cu -1.85 -0.39 -6.16; O 2.00 -2.20 5.77; O 0.90 2.89 5.76; O -2.96 -0.60 5.77; O -4.69 2.86 3.57; Cu 1.95 1.80 -6.15; Cu -0.59 -2.59 -6.16; Al -0.02 0.02 6.81; O -6.23 2.49 1.34; Al 5.03 -1.43 4.47; Cu 1.94 -2.57 -6.14; Cu 3.20 -0.39 -6.15; O 0.20 -3.89 5.77; O 3.26 2.18 5.77; O -3.52 1.79 5.78; O 4.06 -0.39 5.76; Cu -3.14 1.80 -6.15; Al -5.08 1.49 4.93; Cu 0.67 3.98 -6.12; O -6.46 1.15 3.57; Al 1.88 1.85 7.03; Al 0.62 -2.54 7.05; Al -2.54 0.76 7.05; Cu -4.38 -0.39 -6.13; O 4.62 -2.79 5.77; Cu 4.47 -2.59 -6.14; O 0.44 1.40 7.95; O -1.43 -0.26 7.98; O 0.93 -1.07 7.99; Al 3.14 -3.26 6.82; Al -1.29 -4.35 6.81; Al -4.44 -1.07 6.81; Cu -0.60 0.35 -8.22; Al 7.55 -2.17 2.64; Cu 5.73 -0.39 -6.15; Cu 1.92 0.35 -8.20; Cu 0.66 -1.83 -8.21; O 2.99 0.83 7.95; Cu -5.65 1.80 -6.16; O -0.83 -2.99 7.98; O -2.20 2.24 7.97; Cu 0.66 2.54 -8.20; Cu -1.87 -1.84 -8.21; O 6.42 -1.11 5.77; Al 5.03 -1.43 7.05; Cu -1.87 2.54 -8.21; Cu -3.14 0.35 -8.21; O 2.21 3.32 7.95; O 1.73 -3.56 7.97; Al 2.51 -0.69 8.52; Al -1.91 -1.80 8.52; Al -0.64 2.58 8.52; O -3.97 0.30 7.99; O 3.59 -1.88 7.97; Cu 3.19 -1.84 -8.21; Cu -0.61 -4.03 -8.21; Cu 4.46 0.35 -8.21; O 5.36 0.04 7.98; Cu -4.39 2.54 -8.21; Cu -5.66 0.35 -8.21; Al -5.08 1.47 8.52; Cu 5.72 -1.84 -8.21; Cu 0.64 1.09 -10.26; Cu -0.62 -1.10 -10.28; O 6.15 -2.44 7.99; Cu -1.89 1.10 -10.26; Cu 1.91 -1.09 -10.28; Cu -0.69 0.38 10.59; Cu 0.63 -1.75 10.59; Cu 0.66 -3.28 -10.26; Cu 3.18 1.09 -10.26; Cu -3.14 -1.10 -10.28; Cu -0.61 3.28 -10.28; Cu 1.91 3.29 -10.26; Cu -1.88 -3.28 -10.28; Cu 1.92 0.40 10.79; Cu -3.23 0.38 10.59; Cu 0.60 2.54 10.79; Cu -1.92 2.56 10.74; Cu 4.43 -1.11 -10.25; Cu -1.91 -1.80 10.92; Cu -3.14 3.28 -10.28; Cu -4.41 1.09 -10.28; Cu -0.64 -3.95 10.59; Cu 3.17 -1.80 10.74; Cu 4.43 0.36 10.59; Cu -4.45 2.60 10.74; Cu 5.71 -1.84 10.59; Cu -5.74 0.43 10.79; Cu 0.60 -0.35 -12.35; Cu -0.64 1.81 -12.31; Cu -1.91 -0.31 -12.31; Cu 1.90 1.84 -12.27; Cu -0.59 -2.55 -12.32; Cu 3.19 -0.35 -12.31; Cu 1.90 -2.53 -12.33; Cu -3.18 1.83 -12.34; Cu 0.65 4.05 -12.35; Cu -4.41 -0.38 -12.35; Cu 4.44 -2.55 -12.34; Cu 5.66 -0.39 -12.31; Cu -5.70 1.86 -12.31"}, "run_times": ["relaxations with the learned potential PET-MAD, which propose the guest's sites, 3 runs (108 to 175 atoms): 161 to 533 s each on 16 vCPUs (AMD EPYC).", "r²SCAN relaxation, 5 runs (108 to 175 atoms): 102 to 408 s each on 8 vCPUs (AMD EPYC).", "r²SCAN single point, with a search for lower electronic states, in the DFT code, 2 runs (108 to 175 atoms): 44 to 92 s each on one H200.", "r²SCAN single point, with a search for lower electronic states, in the DFT code, 2 runs (108 to 175 atoms): 432 to 1,011 s each on 16 vCPUs (AMD EPYC).", "PBEsol stresses of the perfect crystal, for its lattice, in the DFT code (1 atoms): 4 s on 16 vCPUs (AMD EPYC).", "PBEsol single point, with a search for lower electronic states, in the DFT code (108 atoms): 313 s on 16 vCPUs (AMD EPYC).", "PBEsol single point, with a search for lower electronic states, in the DFT code, 3 runs (108 to 175 atoms): 24 to 65 s each on one H200.", "RPBE stresses of the perfect crystal, for its lattice, in the DFT code (1 atoms): 5 s on 16 vCPUs (AMD EPYC).", "RPBE single point, with a search for lower electronic states, in the DFT code (108 atoms): 293 s on 16 vCPUs (AMD EPYC).", "RPBE single point, with a search for lower electronic states, in the DFT code, 2 runs (108 to 175 atoms): 30 to 33 s each on one H200.", "r²SCAN relaxation, 7 runs (175 to 176 atoms): 197 to 1,229 s each on 16 vCPUs (AMD EPYC, Intel Xeon).", "r²SCAN single point, with a search for lower electronic states, in the DFT code, 8 runs (175 to 176 atoms): 54 to 106 s each on one H100.", "PBEsol single point, with a search for lower electronic states, in the DFT code, 3 runs (175 atoms): 42 to 66 s each on one H100.", "RPBE single point, with a search for lower electronic states, in the DFT code, 4 runs (175 atoms): 43 to 59 s each on one H100.", "r²SCAN relaxation (175 atoms): 19 s on one H200.", "r²SCAN relaxation, 4 runs (175 to 176 atoms): 19 to 22 s each on one H100."]}